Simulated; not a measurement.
{"formula": "YCoO3", "space_group": "Pnma", "property": "spin–orbit splittings at the band edges", "method": {"name": "r²SCAN with spin–orbit coupling", "program": "dft", "known_error": "In our tests on 11 semiconductors with no atom heavier than tellurium, r²SCAN's split-off energies were typically 5% under the measured ones (in Carrier and Wei, arXiv:cond-mat/0403409), while its gaps are usually too narrow, and its spin splittings have had only one test against measurement (Sakano et al., arXiv:1205.3005)."}, "notes": ["The bands, and so the gap, were made self-consistent with spin–orbit coupling, with no atom moved.", "The crystal has an inversion, which with time reversal keeps every level twofold, so no band's spins are split.", "The remaining notes are on the crystal's structure and ground state.", "In a compound of low-spin Fe, Co or Ni without moments, the gap in r²SCAN+U can be too wide as well as too narrow."], "values": {"r²SCAN_gap_without_the_coupling_eV": 1.02, "r²SCAN_gap_with_the_coupling_eV": 1.01, "valence_top_at": "Γ", "conduction_bottom_at": "Γ", "valence_spin_splitting_meV": 0, "valence_spin_splitting_coefficient_α_eV_Å": 0, "conduction_spin_splitting_meV": 0, "conduction_spin_splitting_coefficient_α_eV_Å": 0}, "structure": {"cell": {"a": 5.403, "b": 7.371, "c": 5.146}, "sites": [["Y", "4c", 0.0676, 0.25, 0.4826], ["Co", "4a", 0, 0, 0], ["O", "4c", 0.4738, 0.25, 0.5961], ["O", "8d", 0.2005, 0.5488, 0.6957]], "relaxed_in": "r²SCAN+U (U = 2.3 eV on Co)", "starting_structure": "a calculated one from the Materials Project"}, "ground_state": {"method": "r²SCAN+U", "program": "dft", "energy_above_hull_meV_per_atom": 8, "magnetic_order": "none"}, "notes_on_the_results": {"notes": ["Without the coupling, the conduction edge at Γ has three levels within 174 meV. With it, the second pair of levels there lies 35 meV higher than the first, and the third 174 meV higher. The closest fit to one threefold level has a split-off energy of 5.4 meV. That doesn't count as a value, since unrelated levels can fit so small an energy by chance.", "Without the coupling, the valence edge isn't a threefold level that lies clear of the other bands, so it gets no split-off energy."]}, "run_times": {"this_property": ["r²SCAN single point, 2 runs (20 atoms): 8 s (54 k-points) and 21 s (200 k-points) on 4 vCPUs (AMD EPYC).", "r²SCAN single point with band energies (20 atoms, 54 k-points, bands at 80 k-points): 7 s on 16 vCPUs (AMD EPYC).", "r²SCAN single point with band energies (20 atoms, 54 k-points, bands at 24 k-points): 12 s on 4 vCPUs (AMD EPYC).", "r²SCAN+SOC single point with band energies (20 atoms, 54 k-points, with a search for the band edges): 7.7 min on 16 vCPUs (Intel Xeon).", "Together these used 2.1 vCPU-hours."]}}